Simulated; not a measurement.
{"property": "binding of a point defect to a dislocation", "host": "BAs", "host_structure": "zinc-blende", "dislocation": "30° Shockley partial", "burgers_vector": "1/6⟨112⟩, 1.95 Å long", "line": "⟨110⟩", "glide_plane": "{111}", "core": "B core", "form": "glide set, with its core atoms paired along the line", "defect": "interstitial Li", "series": ["Interstitials at the 30° Shockley partial (B core) in BAs, by defect", "Interstitial Li at the dislocations of BAs, by dislocation"], "definition": "The defect's energy in the perfect crystal less that at its best place found at the core, each over the same cell without it, so that a positive value means attraction. The defect is defined by the atoms added and removed, and may take any shape. The main value has the Fermi level at the middle of each method's own gap, and on each side the charge that HSE06 makes stable there, among those found. The cores' own bands keep their filling.", "cell": "A periodic cell of 576 atoms, 13.5 Å long along the line, has two straight dislocations of opposite sign, joined by a ribbon of intrinsic stacking fault. Each lies 16 Å from the nearest other, and the cell was strained to cancel its mean stress, except along the line. The two cores are chemically unlike, and can carry opposite charges, which shifts each one's electrostatic potential. One dislocation takes the defect.", "method": "Plane-wave PAW DFT in our DFT code, at 0 K, with no vibrations or spin–orbit coupling. Every run has a cutoff of 330 eV (the middle of its fade, and below the program's default for many elements), with our DFT code's larger frozen core for As, and Gaussian smearing of 0.01 eV. r²SCAN relaxed the structures, at its own lattice. The values in HSE06 and a dielectric-dependent r²SCAN hybrid (10.7% exact exchange, which is 1/ε∞ in r²SCAN) are single points on those. Each supercell's energy follows our DFT code's search for lower electronic states, magnetic ones included. The reference is a perfect supercell of 576 atoms with the same length along the line. Forces are under 0.02 eV/Å, at the k-point (¼, ¼, ¼). Charged cells have Kumagai and Oba's correction, with r²SCAN's static permittivity (a mean of 9.4), and the two cells are aligned by the potential at the atoms farthest from the cores. A charge counts only where our own test finds its carriers bound to the defect, and not spread through the cell or along a core. A carrier that only a hybrid's own relaxation would trap is missed.", "search": "At the core the learned potential PET-MAD made 96 relaxations, from unlike hollows and other places and from random leaps. At each charge of the main search another learned potential relaxed 76 starts. In 40 more in all, the interstitial had changed places with a near atom. DFT relaxed 9 structures: the lowest of those, and at other charges its own lowest and some with a bond opened. The perfect crystal was searched likewise, with 5 in DFT.", "known_errors": "This kind of calculation missed its small check against measurements. In Si, r²SCAN binds neutral O 44% and neutral B 90% more strongly than measured, and neutral Au 53% more weakly, though measurements average over sites. A weaker check of sites, mostly against images of nitride alloys, passed with 9 of 10: in eight cases in GaN, AlN and diamond (four from one experiment) r²SCAN puts the solute on the observed side of the core, as its size alone would, and in GaN it picks the dislocation that gathers more Al, but not the one that gathers more Mg. Binding energies in other hosts, and the charge levels, are unchecked. In 15 repeats, a cell with 1.8 times the atoms changed r²SCAN's binding by 0.025 eV (3%) on average, and by up to 0.08 eV (20%) for a charged dopant in GaAs. In 5, a longer line changed it by 0.016 eV (1%) on average. In 29 random cases, two searches from different seeds, one twice as wide and neither with exchanges of atoms, gave main values within 0.05 eV in 25. For a vacancy and an interstitial in SiC they differed by 0.6 and 0.7 eV (19 and 66%). In 6 cases the energy at some charge differed by over 0.1 eV, so the other charges and the levels are less sure. On 67 bindings in 14 semiconductors, r²SCAN in VASP differed by 0.024 eV (2%) on average, and at most by 0.18 eV (43%), for Cu in InP. That leaves out five in which VASP ended in another spin state, and those in which it gave no value. In 58 tests of r²SCAN, PBEsol and RPBE on small cells, these settings gave forces within 0.5% of those at 600 eV with the default cores.", "doubts": ["A charged defect's binding here includes the electrostatic potential of a charged line, which depends on the distance to the other core, and in a real crystal on its screening.", "Some of these results are doubtful; see the notes after them."], "charge": {"at_the_core": 1, "in_the_perfect_crystal": 1}, "binding_energy_eV": {"r²SCAN": 1.02, "HSE06": 0.99, "dielectric-dependent r²SCAN hybrid": 1.03}, "agreement": "All find attraction. They span 0.04 eV, or 4% of their mean size.", "by_charge": {"+3": {"r²SCAN at the core": "leaves holes in a band", "r²SCAN in the perfect crystal": "not calculated"}, "+1": {"r²SCAN at the core": "5 B + 6 As at 2.44–3.03 Å, 0.0 μB", "r²SCAN in the perfect crystal": "4 B + 6 As at 2.12–2.45 Å, 0.0 μB", "binding_eV": {"r²SCAN": 1.02, "HSE06": 0.99}}, "0": {"r²SCAN at the core": "changes the other dislocation's bonds, probably by passing carriers to it", "r²SCAN in the perfect crystal": "leaves electrons in a band"}, "−1": {"r²SCAN at the core": "changes the other dislocation's bonds, probably by passing carriers to it", "r²SCAN in the perfect crystal": "leaves electrons in a band"}}, "charge_levels": {"about": "Transitions between the charges that count, in eV above the perfect crystal's valence edge, so with no shallow, hydrogen-like ones. HSE06 has only the charges that r²SCAN makes stable in or near its gap, at the core or in the crystal. The core's are given only within the window in which the clean core stays neutral, as judged by the clean array's bands and by opening a bond to trap two carriers.", "r²SCAN": {"crystal's_gap": 1.4, "in_the_perfect_crystal": "none found", "window": [0.11, 0.7], "at_the_core": "none found", "binding_eV_with_the_Fermi_level_at_the_window's_ends": [1.02, 1.02]}, "HSE06": {"crystal's_gap": 1.84, "in_the_perfect_crystal": "none found", "window": [0.12, 1.16], "at_the_core": "none found", "binding_eV_with_the_Fermi_level_at_the_window's_ends": [0.99, 0.99]}}, "by_place": {"about": "r²SCAN's binding at each unlike place that it relaxed, with the charge +1 there and in the perfect crystal.", "columns": ["x from the core's middle (Å)", "y", "the clean site's volume (% over the crystal's)", "nearest atoms", "binding (eV)"], "rows": [[0.0, 0.6, 1.8, "5 B + 6 As at 2.44–3.03 Å", 1.02], [0.4, -1.1, 7.5, "5 B + 4 As at 2.39–2.76 Å", 0.69]]}, "structures_in_r²SCAN": {"about": "Of the main states. Atoms are given in Å from the guest, with z along the line, and at the core y normal to {111}. The crystal's nearest neighbours are 2.07 Å apart. An interstitial's clean site is the six nearest atoms of the clean cell. A Löwdin charge depends on its basis, and suits only a comparison of the two places.", "clean_core": {"period_ang": 6.77, "in_6.77_ang_of_line": {"rings_of_3_4_5_or_7_atoms": {"5": 3}, "atoms_without_their_four_usual_neighbours": {"B bonded to 3 As and 1 B": 2}}, "shortest_and_longest_bonds_ang": {"B–As": [2.0, 2.19], "B–B": [1.82, 1.82]}, "least_and_greatest_bond_angle_deg": [87, 130]}, "at_the_core": {"ang_from_the_core's_middle": 0.6, "side": "the extra half-plane's (compressed)", "clean_site's_Voronoi_volume_percent_over_the_crystal's": 1.8, "electron's_potential_energy_at_the_clean_site_over_the_far_atoms'_eV": 0.52, "nearest_atoms": "5 B + 6 As at 2.44–3.03 Å", "host_atoms_that_moved_over_0.3_bonds": 0, "Lowdin_charge_e": 0.78, "moment_added_to_the_cell_muB": 0.0, "charge_correction_eV": 0.1, "atoms": ["Li 0.00 0.00 0.00", "B 0.07 -0.15 2.44", "As -1.63 -1.04 -1.54", "B 0.13 -0.16 -2.52", "As 1.81 -1.05 1.44", "B -0.83 2.41 0.00", "As 0.09 1.84 1.77", "As 0.12 1.83 -1.83", "B -2.60 -0.35 0.22", "B 2.77 -0.34 -0.32", "As -1.71 -1.03 2.02", "As 1.90 -1.05 -2.11", "As -2.76 1.72 0.14", "As 2.94 1.75 -0.20", "B 2.03 2.47 1.55", "B -1.46 -3.09 -1.13", "B 1.62 -3.12 1.03", "B 2.05 2.48 -1.87"]}, "in_the_perfect_crystal": {"nearest_atoms": "4 B + 6 As at 2.12–2.45 Å", "host_atoms_that_moved_over_0.3_bonds": 0, "Lowdin_charge_e": 0.77, "moment_added_to_the_cell_muB": 0.0, "charge_correction_eV": 0.09, "atoms": ["Li 0.00 0.00 0.00", "B 1.00 -0.71 1.73", "B 1.00 -0.71 -1.73", "B 0.00 2.12 0.00", "B -2.00 -0.71 0.00", "As 1.00 1.41 1.73", "As 1.00 1.41 -1.73", "As -2.00 1.41 0.00", "As -1.00 -1.42 -1.73", "As -1.00 -1.42 1.73", "As 2.00 -1.42 0.00"]}}, "notes_on_the_results": {"doubts": ["In r²SCAN the clean cell would itself take up charge at that Fermi level, so the neutral line isn't the true reference there."]}, "run_times": ["r²SCAN relaxation of the host alone in the dipole's cell, with a search for lower electronic states, in our DFT code (576 atoms): 33 s on one H100.", "a search of a defect's sites and shapes, with the learned potential PET-MAD, 2 runs (576 atoms): 397 to 476 s each on 16 vCPUs (AMD EPYC).", "r²SCAN relaxation of the defect in the dipole's cell, with a search for lower electronic states, in our DFT code, 9 runs (577 atoms): 22 to 51 s each on one H100.", "relaxations with a learned potential, and not DFT, 10 runs (577 atoms): 4 to 20 s each on one shared H100.", "HSE06 single point of the defect in the dipole's cell, with a search for lower electronic states, in our DFT code (577 atoms): 36 s on one H100.", "HSE06 single point of the host alone in the dipole's cell, with a search for lower electronic states, in our DFT code (576 atoms): 39 s on one H100.", "r²SCAN relaxation of carriers that the clean core traps, in the dipole's cell, with a search for lower electronic states, in our DFT code, 2 runs (576 atoms): 32 to 42 s each on one H100.", "dielectric-dependent r²SCAN hybrid single point of the defect in the dipole's cell, with a search for lower electronic states, in our DFT code (577 atoms): 45 s on one H100.", "dielectric-dependent r²SCAN hybrid single point of the host alone in the dipole's cell, with a search for lower electronic states, in our DFT code (576 atoms): 48 s on one H100.", "r²SCAN relaxation of the host alone in the perfect supercell, with a search for lower electronic states, in our DFT code (576 atoms): 20 s on one H100.", "r²SCAN relaxation of the defect in the perfect supercell, with a search for lower electronic states, in our DFT code, 5 runs (577 atoms): 21 to 26 s each on one H100.", "HSE06 single point of the defect in the perfect supercell, with a search for lower electronic states, in our DFT code (577 atoms): 37 s on one H100.", "HSE06 single point of the host alone in the perfect supercell, with a search for lower electronic states, in our DFT code (576 atoms): 38 s on one H100.", "dielectric-dependent r²SCAN hybrid single point of the defect in the perfect supercell, with a search for lower electronic states, in our DFT code (577 atoms): 47 s on one H100.", "dielectric-dependent r²SCAN hybrid single point of the host alone in the perfect supercell, with a search for lower electronic states, in our DFT code (576 atoms): 47 s on one H100."]}